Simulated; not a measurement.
{"title": "A matched pair for the selective deposition of SiO₂: SiH₂(NEt₂)₂, with BuSH as the inhibitor, on W(110) and on SiO₂", "precursor": "SiH₂(NEt₂)₂ [bis(diethylamino)silane]", "inhibitor": "BuSH [butanethiol]", "co-reactant": "H₂O [water]", "series": ["Selective deposition: SiH₂(NEt₂)₂ [bis(diethylamino)silane], after BuSH [butanethiol], on two surfaces. The first is each member in turn, and the second is amorphous SiO₂ with 4.1 OH per nm²", "Selective deposition: each precursor, after BuSH [butanethiol], on two surfaces. The first is bare W(110), and the second is amorphous SiO₂ with 4.1 OH per nm²"], "method": "Plane-wave PAW DFT, on periodic slabs. Learned potentials quenched any glass and proposed the poses and paths, and r²SCAN+rVV10 refined the lowest, so it gives the structures, bond lengths and charges. The other functionals' energies are single points on those structures, with hybrids only where the slab has a gap. A lower pose or path may exist, and only a few sorts of first reaction were searched. On a layer those were up to three sorts at what is left of the surface, and one attack on the inhibitor.", "known_errors": "Such calculations failed our test of whether they predict a measured selectivity. A kinetic rule, which we fixed beforehand, turned their energies into a call of growth on one surface, on the other, or with no selectivity. It was right for 22 of 50 published cases (44%), where always saying “no selectivity” is right for 25. Of the 25 selective cases it got 6 and had 3 backwards, and it called 9 of the other 25 selective. Where all the functionals agreed it was right for 19 of 38. On 24 further cases it got 11, as does that same guess. This tests the slabs, the energies and that rule together, and says nothing of any one energy's accuracy. The simpler comparisons of rates that are given here weren't tested themselves, and neither they nor the methods' agreement should be read as a forecast of whether or where a film grows. Each surface is one small, ideal patch, which is taken to stay as it is. A rate is that of the most reactive site that was found, however scarce, so a face with few such sites can seem as reactive as one with many. Steps, grain boundaries, dirt, later reactions, the precursor's decomposition in the gas and the growth of nuclei are left out, so a ratio of first steps' rates isn't a film's selectivity. This method's transition states missed our check against measurements: r²SCAN+rVV10 put 18 of 19, mostly of small molecules on silicon and metals, lower against the gas than experiments do, and was off by 0.38 eV on average (76% of their mean size, or 3.7 decades in a rate at 250 °C), and rev-vdW-DF2 by 0.30 eV (59%). A second check judged r²SCAN+rVV10's mean errors by pass marks that we fixed beforehand. Its measurements are mostly of small molecules, and its desorptions mostly of weakly bound ones, near 200 K. The 55 free-energy barriers to desorption from metals were 22% off, mostly too high, which passes, but is no better than guessing one value for all (rev-vdW-DF2 was 30% off, mostly too low, and misses). Without Au and Ag r²SCAN+rVV10's error is 32%, which would miss. The 31 on bare oxides and graphite were 18% off, which passes (rev-vdW-DF2 was 29% off, and misses). The 20 prefactors of desorption were 1.5 decades off, mostly too high, which only just passes, but is no better than guessing one value for all. The 16 free-energy barriers to a first reaction on metals were 26% off, mostly too low, which misses (rev-vdW-DF2 was 26% off, mostly too low, and misses). The 14 free-energy barriers to a layer's decomposition on metals were 51% off, mostly too high, which misses, and is no better than guessing one value for all (rev-vdW-DF2 was 50% off, and misses). The worst was four times too high, in a perfect layer that left its fragments no free site, and 3 more layers gave no value. The 10 chances that a precursor reacts at a collision were 4.2 decades off, too high in 8, which misses, and is no better than guessing one value for all (rev-vdW-DF2 was 4.0 decades off, too high in 8, and misses). About half of those references are our estimates from the dose that saturates a face, whereas the calculation is for its best site. The 12 chances that H₂ or CH₄ reacts at a collision with a metal were 1.6 decades off, too high in 12, which passes (rev-vdW-DF2 was 1.0 decades off, too high in 10, and passes). The 43 full layers' densities were 27% off, which misses. On metals the outcome was right for 42 of 43 molecules that react on heating, and 18 of 27 that leave whole, which misses. Another 5 of its slowest cases hadn't ended. No rate was checked for a precursor of Mo, Ru or Hf, on a native oxide, or for any precursor on a layer. The SiO₂ slab isn't in its lowest form. The values here count from the slab as it was prepared, unless they say otherwise.", "definitions": "Energies are electronic ones, in eV, with no zero-point term. A binding energy, a top and a reaction energy count from the surface and the molecule apart, and are negative where they lie lower. A reaction's top is its highest saddle, or what stands in for one, and its products may lie higher still. Its barrier is that top above the whole molecule's bound state, as it's given. No barrier was searched between that state and the gas or a path's start, so the desorption barrier is taken as the binding's size. A reaction's values are those of the site where its path was followed, and its product may lie lower at another. A table of the fastest reaction's rates takes each method's own fastest at each temperature. But on a layer each reaction's way in from the gas was followed too, and gives the top where it's the harder step. A layer's loss counts from the intact layer, with any co-reactant apart. It's that of one of the better-held molecules, so a weaker one may go sooner, and the last ones later. A method that has no value for it is given r²SCAN+rVV10's in the fates. Those and the uptakes are a freshly dosed layer's, before any co-reactant. A star marks what is bound to the surface, and ·H a molecule or ligand that has taken up a hydrogen.", "rates": {"about": "Rates are by transition-state theory, from each named method's energies on r²SCAN+rVV10's structures, with a value for each temperature. The spread is the range of the methods' logarithms. rev-vdW-DF2 and optB88-vdW are close kin, so their agreement shows little. Gases are ideal, with their translation, rigid rotation, symmetry number and spin. Calculated vibrations are r²SCAN+rVV10's harmonic ones, of the whole molecule and of the surface's light atoms that it engages. A small imaginary one counts as real, and any under 50 cm⁻¹ is raised to that. Estimated vibrations come from a rule of ours, which turns a gas's rigid motions into soft vibrations and is fitted to calculated ones, so their prefactors are only typical ones. On 919 calculated states, most of them outside that fit, it misses the free energy's thermal part by 12% on average (about 13-fold in a rate at 280 °C), and by far more with bulky ligands, so it's shifted to match a like calculated state where there is one. For a bulky precursor that is bonded or reacting on an insulator's layer, that shift instead comes from fits of ours to how tightly its structure is held, made on about 4,000 calculated states. With each face left out in turn, they miss those states' thermal part by 5% on average (about threefold in a rate at 250 °C). They're less sure in the most crowded states, and at a top that is no saddle. On a conductor's layer the same fits are used, and are less sure, since they were made on insulators. They're corrected there by half of their mean miss on the clean face, for that precursor or else for others. Every site is taken to cover 0.2 nm², to match the calculated one, to ignore its neighbours and to trap each molecule that strikes it while it's empty. Desorption follows from that by detailed balance. “At once” marks a constant over kT/h, about 10¹³ s⁻¹, where this theory fails and no spread is given. A reaction's rate is how fast an unreacted site is converted for good, if that were its only reaction. A product can fall back until its by-product leaves, or until a further step uses it up, which is assumed to take a second. Only the time that a site spends unreacted is counted, so a rate can exceed that step's. A reaction with no barrier, whose product lies below the bound molecule, is taken straight from the gas, with no wait as that molecule, so its rate is an upper limit. A layer's group that leaves as a molecule counts as lost only once it's in the gas. An H atom that splits off an arriving molecule on a metal is assumed not to return. The rate includes the wait for a molecule, so it can't exceed the collisions, and methods that all reach that limit may still differ on the barrier. Tunnelling, other conformers and a weakly bound molecule's free gliding are left out, so the spread isn't the whole error. These are single steps on an ideal face, and not rates of growth.", "celsius": [150, 250, 350], "pressures_Pa": {"precursor": 10, "inhibitor": 100, "co-reactant": 100}}, "surfaces": {"W(110)": {"is": "bare W(110)", "work_function_eV": {"r²SCAN+rVV10": 4.99}}, "SiO₂": {"is": "amorphous SiO₂ with 4.1 OH per nm²", "note": "This is one patch of 1.5 nm² of one glass, whose sites differ from each other and from other patches'. It has strained small rings, and hollows about 5 Å deep.", "its_form_here": "These are the values of another form of the surface, 0.02 eV below the prepared one in r²SCAN+rVV10, to which it relaxed once a molecule was taken off.", "slab's_band_edges_from_the_vacuum_eV": {"r²SCAN+rVV10": {"highest_filled": -7.94, "lowest_empty": -1.73}, "HSE06-D3(BJ)": {"highest_filled": -8.88, "lowest_empty": -1.54}}}}, "precursor_on_the_clean_surfaces": {"W(110)": {"cell": "1.13 nm², 64 atoms before the gas, 3×3 k-points and 510 eV", "doubts": ["Some of these results are doubtful; see the notes after them."], "whole_molecule": {"held_by": "3 bonds between its Si and the face's W, 2 bonds between its H and the face's W and 1 bond between its N and the face's W", "shortest_distances_Å": {"its Si to the face's W": 2.54, "its H to the face's W": 1.81, "its N to the face's W": 2.34}, "its_most_stretched_bond": "Si–H, by 14%", "bader_charge_of_the_bound_molecule_e": -0.63, "binding_energy_eV": {"r²SCAN+rVV10": -4.07, "rev-vdW-DF2": -3.5, "optB88-vdW": -3.4, "spread": "0.67 eV (16%)"}, "vibrations": "calculated", "desorption": {"log10_prefactor_per_second_at_250_C": 20.8, "log10_rate_constant_per_second": {"r²SCAN+rVV10": [-27.4, -18.1, -11.9], "rev-vdW-DF2": [-20.7, -12.7, -7.4], "optB88-vdW": [-19.5, -11.8, -6.6], "spread": [7.9, 6.3, 5.3]}}}, "fastest_reaction_by_r²SCAN+rVV10_at_250_C": {"equation": "SiH₂(NEt₂)₂ → SiH(NEt₂)₂* + H*", "doubts": ["Some of these results are doubtful; see the notes after them."], "sort": "scission of its Si–H bond", "lengths_at_its_top_Å": {"Si–H, parting": 2.05}, "bader_charge_of_the_gas's_atoms_at_its_end_e": -0.93, "reaction_energy_eV": {"r²SCAN+rVV10": -4.32, "rev-vdW-DF2": -3.73, "optB88-vdW": -3.62, "spread": "0.70 eV (16%)"}, "vibrations": "calculated", "log10_prefactor_per_second_at_250_C": 13.4, "notes_on_the_results": {"doubts": ["By r²SCAN+rVV10 at 250 °C its H could return within a second, so its rate holds only if that H is carried off."]}}, "other_reactions": [{"equation": "SiH₂(NEt₂)₂ → SiH₂(NEt₂)* + NEt₂*", "doubts": ["Some of these results are doubtful; see the notes after them."], "r²SCAN+rVV10": {"reaction_energy_eV": -3.79}, "notes_on_the_results": {"doubts": ["At 250 °C its product mostly falls back.", "On its path the molecule comes near its periodic image, so the values include that contact."]}}], "notes_on_the_results": {"doubts": ["The bound molecule comes within 2.5 Å of its periodic image, so its energy includes that contact."]}}, "SiO₂": {"whole_molecule": {"held_by": "1 hydrogen bond between its N and the face's H", "shortest_distances_Å": {"its N to the face's H": 1.64}, "its_most_stretched_bond": "Si–N, by 3%", "bader_charge_of_the_bound_molecule_e": 0.12, "binding_energy_eV": {"r²SCAN+rVV10": -1.17, "rev-vdW-DF2": -1.11, "optB88-vdW": -1.46, "HSE06-D3(BJ)": -1.25, "ωB97M-V": -1.16, "spread": "0.35 eV (30%)"}, "vibrations": "calculated", "desorption": {"log10_prefactor_per_second_at_250_C": 19.6, "log10_rate_constant_per_second": {"r²SCAN+rVV10": [6.8, 9.2, 10.9], "rev-vdW-DF2": [7.4, 9.7, 11.3], "optB88-vdW": [3.2, 6.4, 8.5], "HSE06-D3(BJ)": [5.7, 8.4, 10.2], "ωB97M-V": [6.8, 9.3, 10.9], "spread": [4.2, 3.3, 2.8]}}}, "fastest_reaction_by_r²SCAN+rVV10_at_250_C": {"equation": "O–H* + SiH₂(NEt₂)₂ → O–SiH₂(NEt₂)* + HNEt₂", "doubts": ["Some of these results are doubtful; see the notes after them."], "sort": "exchange of its NEt₂ with the face's O–H", "lengths_at_its_top_Å": {"O–H, parting": 1.36, "H–N, forming": 1.03, "Si–O, forming": 2.29}, "reaction_energy_with_the_by_product_in_the_gas_eV": {"r²SCAN+rVV10": -0.92, "rev-vdW-DF2": -0.85, "optB88-vdW": -0.97, "HSE06-D3(BJ)": -0.94, "ωB97M-V": -0.92, "spread": "0.12 eV (13%)"}, "the_same_with_the_product_settled_to_a_lower_form_which_the_rates_do_not_use_eV": {"r²SCAN+rVV10": -1.19, "rev-vdW-DF2": -1.11, "optB88-vdW": -1.37, "HSE06-D3(BJ)": -1.25, "ωB97M-V": -1.25, "spread": "0.26 eV (22%)"}, "desorption_barrier_of_the_by_product_eV": {"r²SCAN+rVV10": 0.46, "rev-vdW-DF2": 0.42, "optB88-vdW": 0.7, "HSE06-D3(BJ)": 0.55, "ωB97M-V": 0.56, "spread": "0.28 eV (61%)"}, "vibrations": "calculated", "log10_prefactor_per_second_at_250_C": 11.1, "notes_on_the_results": {"doubts": ["An approximate top stands in for its transition state, so its rate is rough.", "Its top is a saddle that a separate search of ours found, and wasn't converged again here."]}}, "other_reactions": [{"equation": "O–H* + SiH₂(NEt₂)₂ → O–SiH(NEt₂)₂* + H₂", "r²SCAN+rVV10": {"reaction_energy_with_the_by_product_in_the_gas_eV": -1.98}}]}}, "inhibitor_on_the_clean_surfaces": {"W(110)": {"cell": "1.13 nm², 64 atoms before the gas, 3×3 k-points and 510 eV", "whole_molecule": {"held_by": "2 bonds between its S and the face's W", "shortest_distances_Å": {"its S to the face's W": 2.42}, "bader_charge_of_the_bound_molecule_e": -0.22, "binding_energy_eV": {"r²SCAN+rVV10": -2.16, "rev-vdW-DF2": -1.87, "optB88-vdW": -1.83, "spread": "0.33 eV (15%)"}, "vibrations": "calculated", "desorption": {"log10_prefactor_per_second_at_250_C": 18.3, "log10_rate_constant_per_second": {"r²SCAN+rVV10": [-6.5, -1.8, 1.4], "rev-vdW-DF2": [-3.0, 1.1, 3.8], "optB88-vdW": [-2.5, 1.5, 4.2], "spread": [4.0, 3.3, 2.8]}}}, "fastest_reaction_by_r²SCAN+rVV10_at_250_C": {"equation": "BuSH → SBu* + H*, by S–H scission", "doubts": ["Some of these results are doubtful; see the notes after them."], "sort": "scission of its S–H bond", "bader_charge_of_the_gas's_atoms_at_its_end_e": -1.09, "vibrations": "calculated", "notes_on_the_results": {"doubts": ["No barrier was found on the path to its product, so its rate is an upper limit."]}}, "other_reactions": [{"equation": "BuSH → C₄H₉* + S* + H*, in which further bonds part too", "doubts": ["Some of these results are doubtful; see the notes after them."], "notes_on_the_results": {"doubts": ["Bonds other than its own changed too, and the energies include that.", "A path with a saddle 0.62 eV lower was passed over, for its poorer product or its other stages.", "Its reaction energy is that of a lower form of the product, to which no way was calculated."]}}]}, "SiO₂": {"whole_molecule": {"held_by": "2 hydrogen bonds between its S and the face's H", "shortest_distances_Å": {"its S to the face's H": 2.17}, "bader_charge_of_the_bound_molecule_e": 0.09, "binding_energy_eV": {"r²SCAN+rVV10": -0.94, "rev-vdW-DF2": -0.9, "optB88-vdW": -1.14, "HSE06-D3(BJ)": -1.03, "ωB97M-V": -0.94, "spread": "0.24 eV (26%)"}, "vibrations": "calculated", "desorption": {"log10_prefactor_per_second_at_250_C": 17.4, "log10_rate_constant_per_second": {"r²SCAN+rVV10": [7.6, 9.5, 10.8], "rev-vdW-DF2": [8.1, 9.9, 11.1], "optB88-vdW": [5.2, 7.5, 9.1], "HSE06-D3(BJ)": [6.5, 8.6, 10.0], "ωB97M-V": [7.6, 9.5, 10.8], "spread": [2.9, 2.4, 2.0]}}}, "fastest_reaction_by_r²SCAN+rVV10_at_250_C": {"equation": "OH* + BuSH → SBu* + H₂O", "sort": "condensation of its S–H with the face's O–H group", "lengths_at_its_top_Å": {"S–H, parting": 1.68, "Si–O, parting": 1.74, "H–O, forming": 1.16, "Si–S, forming": 2.47}, "desorption_barrier_of_the_by_product_eV": {"r²SCAN+rVV10": 0.2, "rev-vdW-DF2": 0.06, "optB88-vdW": 0.13, "HSE06-D3(BJ)": 0.06, "ωB97M-V": 0.17, "spread": "0.14 eV (70%)"}, "vibrations": "calculated", "log10_prefactor_per_second_at_250_C": 11.9}, "other_reactions": [{"equation": "BuSH → SBu* + H*, by S–H scission, opening one of the face's Si–O bonds", "notes_on_the_results": {"doubts": ["At 250 °C its product mostly falls back.", "A path with a saddle 0.12 eV lower was passed over, for its poorer product or its other stages."]}}]}}, "inhibitor_layers": {"W(110)": {"form": "a layer of C₄H₉S from BuSH, held by S–W bonds (BuSH → C₄H₉S* + ½ H₂)", "molecules_in_the_cell": 9, "molecules_per_nm2": 6.1, "height_Å": 8.1, "bonds_to_the_face": {"S–W": {"for_each_molecule": 2.9, "mean_Å": 2.48}}, "share_of_the_face_hidden_from_above": 0.99, "widest_opening_from_above_Å": 0.4, "widest_opening_with_one_missing_Å": 3.0, "energy_of_adding_the_first_eV": {"r²SCAN+rVV10": -2.84, "rev-vdW-DF2": -2.58, "optB88-vdW": -2.56, "spread": "0.28 eV (10%)"}, "loss_by_heat": {"equation": "C₄H₉S* → C₄H₉* + S*", "doubts": ["Some of these results are doubtful; see the notes after them."], "vibrations": "calculated and estimated", "notes_on_the_results": {"doubts": ["By r²SCAN+rVV10 at 250 °C its product mostly falls back, so its rate of crossing is an upper limit on its decomposing by this path.", "In C₄H₉S* → C₄H₉* + S* nothing was followed to the gas. Its products were reached by no joined path, and may still lie far above their lowest places. So the molecule may decompose nearly as fast as it crosses that top.", "Its reaction energy is that of a lower form of the product, to which no way was calculated.", "The layer is crowded, in that its weakest molecule gains 0.6 eV less than a lone one in r²SCAN+rVV10. Any one molecule's loss can relieve that, so a fast loss may only thin the layer."]}}, "loss_by_H₂O": {"equation": "C₄H₉S* + H₂O → BuSH + OH*", "doubts": ["Some of these results are doubtful; see the notes after them."], "note": "In r²SCAN+rVV10 its top is crossed far faster than this, and the rate is set by the escape of what leaves.", "vibrations": "calculated", "notes_on_the_results": {"doubts": ["This is of H₂O's binding. The face has rearranged under the bound molecule, in that 1 of its W–S bonds parted. The binding includes that, and no barrier to it was searched for.", "The layer is crowded, in that its weakest molecule gains 0.6 eV less than a lone one in r²SCAN+rVV10. Any one molecule's loss can relieve that, so a fast loss may only thin the layer."]}}}, "SiO₂": {"form": "a layer of C₄H₉S from BuSH, held by S–Si bonds, in place of some of the face's OH (BuSH + OH* → C₄H₉S* + H₂O)", "molecules_in_the_cell": 5, "molecules_per_nm2": 3.4, "height_Å": 3.5, "bonds_to_the_face": {"S–Si": {"for_each_molecule": 1.0, "mean_Å": 2.11}}, "share_of_the_face_hidden_from_above": 0.94, "widest_opening_from_above_Å": 1.6, "widest_opening_with_one_missing_Å": 2.4, "face's_protons_left_in_the_cell": {"O–H": 1}, "energy_of_adding_the_first_eV": {"r²SCAN+rVV10": 0.24, "rev-vdW-DF2": 0.19, "optB88-vdW": 0.06, "HSE06-D3(BJ)": 0.06, "ωB97M-V": 0.2, "spread": "0.18 eV (75%)"}, "notes_on_the_results": {"doubts": ["By r²SCAN+rVV10 this form wouldn't be taken up in 100 s at 100 Pa and then stay for a second, between 100 and 300 °C, so the layer may not form.", "At 200 °C, with the inhibitor at 100 Pa and what it gives off at 0.1 Pa, this layer's free energy is about 1.7 eV a cell above that of the clean face, by r²SCAN+rVV10 and a lone molecule's thermal terms. So it would fill only with more of the inhibitor, or less of that gas."]}}}, "precursor_on_a_full_layer": {"W(110)": {"note": "These take the layer as given, though r²SCAN+rVV10 doesn't show it to stay at 150 or 250 or 350 °C.", "cell": "1.48 nm², with 210 atoms in the slab and its layer, 2×2 k-points and a cutoff of 510 eV", "whole_molecule": {"held_by": "no bond or hydrogen bond, going by distances", "shortest_distances_Å": {"its H to an inhibitor's H": 2.25}, "height_of_its_Si_above_the_undisturbed_layer's_highest_heavy_atom_Å": 5.0, "bader_charge_of_the_bound_molecule_e": 0.0, "binding_energy_eV": {"r²SCAN+rVV10": -0.47, "rev-vdW-DF2": -0.41, "optB88-vdW": -0.66, "spread": "0.25 eV (53%)"}, "vibrations": "estimated", "desorption": {"log10_rate_constant_per_second": {"r²SCAN+rVV10": ["at once", "at once", "at once"], "rev-vdW-DF2": ["at once", "at once", "at once"], "optB88-vdW": [12.3, "at once", "at once"]}}}}, "SiO₂": "It wasn't calculated, since this layer isn't shown to stay at any of these temperatures, by any of the methods."}, "precursor_on_a_layer_with_one_molecule_missing": {"W(110)": {"note": "These take the layer as given, though r²SCAN+rVV10 doesn't show it to stay at 150 or 250 or 350 °C.", "cell": "1.48 nm², with 196 atoms in the slab and its layer, 2×2 k-points and a cutoff of 510 eV", "whole_molecule": {"held_by": "no bond or hydrogen bond, going by distances", "shortest_distances_Å": {"its H to an inhibitor's H": 2.26}, "height_of_its_Si_above_the_undisturbed_layer's_highest_heavy_atom_Å": 1.7, "bader_charge_of_the_bound_molecule_e": 0.01, "binding_energy_eV": {"r²SCAN+rVV10": -0.6, "rev-vdW-DF2": -0.55, "optB88-vdW": -0.86, "spread": "0.31 eV (52%)"}, "vibrations": "estimated", "desorption": {"log10_rate_constant_per_second": {"r²SCAN+rVV10": ["at once", "at once", "at once"], "rev-vdW-DF2": ["at once", "at once", "at once"], "optB88-vdW": [10.0, 11.7, 12.9]}}}, "notes_on_the_results": {"doubts": ["The search met a form of the layer that lies 0.20 eV below the one that it was given, and its energies count from that."]}}, "SiO₂": "It wasn't calculated, since this layer isn't shown to stay at any of these temperatures, by any of the methods."}, "comparison": {"about": "These are calculated steps on ideal slabs, and no forecast of whether or where a film grows, even where the methods agree. A rule that we built on such steps called 22 of 50 published cases of selective deposition rightly (44%), where always saying “no selectivity” gets 25. What follows comes from the same states as the rates above. The precursor's uptake is how often an empty site gains it for at least a second. Where the bound molecule stays that long, every collision is assumed to count, less any that a calculated saddle before that state turns back. Otherwise it's the collisions times the chance of its likeliest reaction that leaves its central atom there. It has a range where a product can fall back or carry that atom off, or where the whole molecule, if it ignored its neighbours, would fill most sites but leaves within a second, as the further step that uses that state up takes a second or no time. Where r²SCAN+rVV10 has a by-product leave within that second, its calculated exit is the further step, and gives no range. By our own criterion the inhibitor stays where a lone molecule takes the layer's form within 100 s at 100 Pa, and then can't return to the gas within a second. A form that loses an H to a metal, or an acidic one to a bare metallic nitride's N or a metal's adsorbed O (whose hop to the metal is assumed), stays instead unless it's over 0.2 eV uphill in free energy, with that H adsorbed or gone as H₂ at 0.1 Pa, and always where we lack the H's energy. The layer is then taken to be complete, unless heat removes one of its molecules, or takes one over the top of a scission on a metal (other than a β hydrogen's), within a second, which may only thin it, and the precursor then has no rate. Nor has it where a form that wouldn't last crosses such a top, or loses one of two fragments other than H, sooner than it returns to the gas. Otherwise, where no form stays the surface is taken to be clean, though a few molecules may still break there, and where only another form does, whose layer wasn't calculated, the precursor has no rate. A layer is full by our own cut-off on what a further molecule gains, and a missing molecule's site is as it was before the inhibitor came. Further bonds, cross-links and reactions of a molecule's leftover ligands are left out, and only a few sorts of loss were searched. A form that has given off a by-product is assumed not to return, though on a hydroxylated oxide it might, by taking a neighbouring OH's proton.", "the_inhibitor's_fate": {"W(110)": {"r²SCAN+rVV10": ["thins or decomposes", "thins or decomposes", "thins or decomposes"], "rev-vdW-DF2": ["thins or decomposes", "thins or decomposes", "thins or decomposes"], "optB88-vdW": ["thins or decomposes", "thins or decomposes", "thins or decomposes"]}, "SiO₂": {"r²SCAN+rVV10": ["reacts too slowly to stay", "reacts too slowly to stay", "reacts too slowly to stay"], "rev-vdW-DF2": ["reacts too slowly to stay", "reacts too slowly to stay", "reacts too slowly to stay"], "optB88-vdW": ["reacts too slowly to stay", "reacts too slowly to stay", "reacts too slowly to stay"], "HSE06-D3(BJ)": ["reacts too slowly to stay", "reacts too slowly to stay", "reacts too slowly to stay"], "ωB97M-V": ["reacts too slowly to stay", "reacts too slowly to stay", "reacts too slowly to stay"]}}, "log10_of_the_precursor's_uptake_on_W(110)_over_that_on_SiO₂": {"without the inhibitor": {"r²SCAN+rVV10": [0.0, 0.3, 1.4], "rev-vdW-DF2": [0.0, 0.7, 1.9], "optB88-vdW": [0.0, 0.0, 0.2], "spread": [0.0, 0.7, 1.7]}}, "at_250_C": {"without the inhibitor": "By r²SCAN+rVV10, on W(110) the precursor binds by 4.1 eV and stays, and is assumed to be taken up at every collision, which is an upper limit, as any barrier on its way in is left out. On SiO₂ the precursor is taken up by reacting (O–H* + SiH₂(NEt₂)₂ → O–SiH₂(NEt₂)* + HNEt₂), at very roughly 10^4 s⁻¹. On SiO₂ the top is approximate, so the rate is rough. On SiO₂ part of that reaction's way has no calculated top, so the rate may be too high. Its calculated uptake is within tenfold on the two by all 3 methods. It's over 1 s⁻¹ on both by all 3 methods."}}, "run_times": {"about": "Measured hours of all the calculations that this pair draws on, most of which other records share. A card is a GPU.", "programs": ["dft", "dft", "PET-MAD-S 1.6.0", "simple-dftd3 1.7"], "r²SCAN+rVV10": {"core_hours": 1764.19}, "rev-vdW-DF2": {"core_hours": 241.65}, "optB88-vdW": {"core_hours": 239.84}, "HSE06-D3(BJ)": {"core_hours": 2.54, "card_hours": 0.15}, "ωB97M-V": {"core_hours": 5.57, "card_hours": 0.26}, "searches, and other runs": {"core_hours": 640.73, "card_hours": 0.22}}}